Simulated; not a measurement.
{"formula": "C17H15BrF3NO3", "space_group": "P2_1", "property": "relaxed structure and formation energy", "method": {"name": "r²SCAN+rVV10", "program": "dft", "known_error": "On molecular and organic crystals with hydrogen in our tests, none with a Hubbard U, it put 14 formation energies 0.1 eV per atom below their measured enthalpies, and made volumes 5% too small, on average. Its competing phases and elements may have used any of our builds. Put on one zero, their energies agreed within 0.13 meV per atom in nine of ten, but about one magnetic run in fifty ended in another state."}, "notes": ["The hull is built from a list of measured and predicted phases of these elements, in the same method. Most of those were relaxed by a learned potential and then loosely by DFT, which in a few left the potential's cell as it was.", "The formation energy leaves out zero-point energy, which matters with so much hydrogen.", "The cohesive energy is relative to free atoms, and not to free molecules.", "An organic compound can lie far above the hull and still keep, since its bonds change only over high barriers.", "The groups are judged by their atoms' distances, and leave out bonds to metals.", "A label such as C1 counts that element's sites, in the structure's order.", "The formation energy is relative to graphite, H₂ molecules, O₂ molecules, N₂ molecules, solid Br₂ and F₂ molecules.", "Our list of phases has no other structure of this formula, so none was compared.", "In a crystal of molecules, the gap in r²SCAN+rVV10 was typically 35 to 45% narrower than by G₀W₀ in our tests."], "values": {"formation_energy_eV_per_atom": -0.279, "energy_above_hull_meV_per_atom": 338, "cohesive_energy_eV_per_atom": 4.87, "band_gap_eV": 2.89, "gap_is_direct": true, "least_direct_gap_eV": 2.89, "density_g_per_cm3": 1.67, "volume_Å3_per_atom": 10.42, "magnetic_order": "none", "covalent_groups_of_non_metals_per_formula_unit": {"C17H15BrF3NO3": 1}, "dimensions_of_bonding": 0, "is_polar": true, "nearest_neighbours_Å": {"H–O": 0.97, "C–H": 1.08, "O–N": 1.22, "C–F": 1.34, "C–C": 1.39, "C–Br": 1.9}, "neighbours": {"C1 and C2": "1 H at 1.09 Å and 3 C at 1.51 to 1.55 Å", "C3 and C5": "3 C at 1.39 to 1.51 Å", "C4, C6, C9, C10, C11, C13, C14, C16 and C17": "1 H at 1.08 to 1.09 Å and 2 C at 1.39 to 1.40 Å (C–C–C 119 to 121°)", "C7": "1 H at 1.10 Å, 1 O at 1.40 Å and 2 C at 1.53 and 1.54 Å", "C8": "2 H at 1.09 Å (111° apart), 1 N at 1.50 Å and 1 C at 1.53 Å (N–C–C 108°)", "C12": "3 F (1 at 1.34 and 2 at 1.35 Å) and 1 C at 1.53 Å", "C15": "2 C at 1.39 Å (122° apart) and 1 Br at 1.90 Å", "H1, H2, H3, H4, H5, H7, H8, H9, H10, H11, H12, H13, H14 and H15": "1 C at 1.08 to 1.10 Å", "H6": "1 O at 0.97 Å", "O1": "1 H at 0.97 Å and 1 C at 1.40 Å", "O2 and O3": "1 N at 1.22 Å", "N": "2 O at 1.22 Å (125° apart) and 1 C at 1.50 Å", "Br": "1 C at 1.90 Å", "F1, F2 and F3": "1 C at 1.34 to 1.35 Å"}, "lowest_mixture_of_other_formulas": [{"formula": "C", "share_of_atoms": 0.412}, {"formula": "(H3O)F", "space_group": "Pnma", "share_of_atoms": 0.375, "formation_energy_eV_per_atom": -1.363, "structure_is_from": "the Materials Project"}, {"formula": "NH4Br", "space_group": "P-43m", "share_of_atoms": 0.15, "formation_energy_eV_per_atom": -0.6, "structure_is_from": "the Materials Project"}, {"formula": "CH4", "space_group": "I-43m", "share_of_atoms": 0.062, "formation_energy_eV_per_atom": -0.258, "structure_is_from": "the Materials Project"}], "energy_above_that_mixture_meV_per_atom": 338}, "structure": {"cell": {"a": 8.863, "b": 9.477, "c": 10.338, "beta": 106.29}, "sites": [["C", "2a", 0.0273, 0, 0.2404], ["C", "2a", 0.0427, 0.6477, 0.7467], ["C", "2a", 0.082, 0.2548, 0.3166], ["C", "2a", 0.1015, 0.3746, 0.2448], ["C", "2a", 0.0998, 0.393, 0.8194], ["C", "2a", 0.1041, 0.2665, 0.7515], ["C", "2a", 0.1491, 0.0172, 0.1611], ["C", "2a", 0.1633, 0.6356, 0.666], ["C", "2a", 0.1779, 0.2366, 0.4479], ["C", "2a", 0.2165, 0.474, 0.3017], ["C", "2a", 0.2173, 0.4193, 0.9392], ["C", "2a", 0.2419, 0.8826, 0.1567], ["C", "2a", 0.2248, 0.1695, 0.7997], ["C", "2a", 0.292, 0.3355, 0.5069], ["C", "2a", 0.311, 0.4522, 0.432], ["C", "2a", 0.3373, 0.3224, -0.0116], ["C", "2a", 0.3426, 0.1978, 0.918], ["H", "2a", 0.0277, 0.391, 0.1429], ["H", "2a", 0.0124, 0.2455, 0.659], ["H", "2a", 0.0919, 0.9639, 0.3412], ["H", "2a", 0.1051, 0.6843, 0.8477], ["H", "2a", 0.1108, 0.6024, 0.5623], ["H", "2a", 0.1483, 0.109, -0.0085], ["H", "2a", 0.1658, 0.1437, 0.5055], ["H", "2a", 0.2148, 0.5162, 0.9942], ["H", "2a", 0.2375, 0.0941, 0.2143], ["H", "2a", 0.2318, 0.5664, 0.2452], ["H", "2a", 0.2608, 0.5671, 0.7161], ["H", "2a", 0.2282, 0.0721, 0.7455], ["H", "2a", 0.3662, 0.3208, 0.6087], ["H", "2a", 0.428, 0.3442, 0.0809], ["H", "2a", 0.4377, 0.1232, 0.9552], ["O", "2a", 0.0734, 0.0616, 0.0293], ["O", "2a", 0.186, 0.8474, 0.5567], ["O", "2a", 0.3251, 0.8221, 0.764], ["N", "2a", 0.2319, 0.779, 0.6607], ["Br", "2a", 0.4726, 0.5839, 0.5089], ["F", "2a", 0.1556, 0.7807, 0.0795], ["F", "2a", 0.3031, 0.8277, 0.2803], ["F", "2a", 0.3627, 0.91, 0.105]], "relaxed_in": "r²SCAN+rVV10", "before_relaxation": {"source": "a measured one from the Crystallography Open Database", "space_group": "P2_1", "cell": {"a": 9.069, "b": 9.547, "c": 10.507, "beta": 107.56}, "sites": [["C", "2a", 0.0247, 0, 0.2381], ["C", "2a", 0.0407, 0.6475, 0.7467], ["C", "2a", 0.0837, 0.2528, 0.3191], ["C", "2a", 0.0999, 0.3742, 0.2513], ["C", "2a", 0.1045, 0.3973, 0.8268], ["C", "2a", 0.1151, 0.272, 0.7622], ["C", "2a", 0.1457, 0.0173, 0.1634], ["C", "2a", 0.158, 0.6345, 0.6672], ["C", "2a", 0.1821, 0.2316, 0.4492], ["C", "2a", 0.2132, 0.4725, 0.3096], ["C", "2a", 0.2177, 0.4272, 0.9478], ["C", "2a", 0.2351, 0.8834, 0.1583], ["C", "2a", 0.2369, 0.1791, 0.8155], ["C", "2a", 0.2947, 0.33, 0.509], ["C", "2a", 0.3089, 0.4484, 0.438], ["C", "2a", 0.3382, 0.3349, 0.0005], ["C", "2a", 0.3491, 0.2111, 0.934], ["H", "2a", 0.0325, 0.3901, 0.1638], ["H", "2a", 0.0384, 0.2494, 0.6808], ["H", "2a", 0.0795, 0.9643, 0.3296], ["H", "2a", 0.0972, 0.6829, 0.8379], ["H", "2a", 0.1061, 0.5981, 0.5765], ["H", "2a", 0.134, 0.0994, 0.003], ["H", "2a", 0.1716, 0.1494, 0.4967], ["H", "2a", 0.2116, 0.5115, 0.994], ["H", "2a", 0.2212, 0.0909, 0.21], ["H", "2a", 0.2247, 0.5546, 0.2624], ["H", "2a", 0.2418, 0.5688, 0.7127], ["H", "2a", 0.2428, 0.094, 0.7705], ["H", "2a", 0.3609, 0.3159, 0.5973], ["H", "2a", 0.4142, 0.3562, 0.0827], ["H", "2a", 0.4331, 0.1488, 0.9698], ["O", "2a", 0.0728, 0.0628, 0.0317], ["O", "2a", 0.1786, 0.841, 0.5537], ["O", "2a", 0.3147, 0.8243, 0.7606], ["N", "2a", 0.2237, 0.777, 0.6586], ["Br", "2a", 0.4658, 0.5811, 0.5177], ["F", "2a", 0.1498, 0.7827, 0.0815], ["F", "2a", 0.2963, 0.8278, 0.2804], ["F", "2a", 0.3533, 0.9094, 0.1094]]}}, "measured": ["Measured at 100 K: a = 9.069 Å, b = 9.547 Å, c = 10.507 Å and β = 107.56° (Corbett et al., Organic letters, 2014; COD 1515021). The relaxed volume is 3.9% smaller. In the measured cell, the relaxed fractional coordinates put every atom but H within 0.20 Å of its measured place, and every H within 0.33 Å. A measured place of H is often rough, above all where it was found with X-rays, which hardly see H and put it too near the atom that it is bonded to."], "notes_on_the_results": {"notes": ["DFT reaches this structure both by itself and after a learned potential has taken the relaxation's first steps. No distortion of lower symmetry was looked for, except any that an order of spins or orbitals brings, so the crystal may be unstable against one.", "The strongest bonds, judged by their lengths, form separate C₁₇H₁₅O₃NBrF₃ groups, and the shortest contact between those is C–H at 2.23 Å. Between atoms other than H it is O–F at 2.90 Å.", "No moments survive from a start with parallel spins.", "The band gap is direct, at Γ. The conduction bands are as low at the zone-boundary point k = (0.5, 0, −0.5), to within 0.01 eV. Here k is in the reciprocal axes of the conventional cell."]}, "run_times": {"relaxation_and_ground_state": ["The learned potential PET-MAD, first guess at the structure, which DFT may not use (80 atoms): 60 s on 4 vCPUs (AMD EPYC).", "r²SCAN+rVV10 single point, 2 runs (80 atoms, 12 k-points, spin-polarised): 20 to 35 s each on 16 vCPUs.", "r²SCAN+rVV10 relaxation, 3 runs (80 atoms): from 36 s (48 k-points, 2 steps) to 92 s (12 k-points, 15 steps) on 16 vCPUs, summing to 3.0 min.", "r²SCAN+rVV10 single point with band energies, 2 runs (80 atoms, 12 k-points): 36 s (bands at 21 k-points) and 58 s (bands at 60 k-points) on 16 vCPUs (Intel Xeon).", "Together these used 93 vCPU-minutes."]}}